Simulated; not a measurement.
{"formula": "AuTa2F12", "space_group": "P-1", "property": "lattice thermal conductivity", "of": {"temperature_K": 300}, "method": {"name": "the phonons' Boltzmann equation with three-phonon, four-phonon and isotope scattering but none by spins, and wave-like tunnelling between branches, on forces from r²SCAN+rVV10", "program": "The DFT code, phono3py 4.13 and FourPhonon 1.3, with our own scripts for the force constants", "known_error": "In our tests near 300 K, some in PBEsol, crystals that were too anharmonic for this method or had imaginary modes came out at 0.3 to 4 times the measured value."}, "notes": ["The crystal is taken as perfectly ordered, and any mixing of its elements on one kind of site, as in a solid solution, would usually lower the conductivity, and greatly if their masses differ widely.", "The forces are those of the ferromagnetic state that was calculated, at 0 K. Heat that the spins carry is left out, and so is their scattering of phonons. That scattering would lower the lattice's part, above all where the spins are disordered. In our test at 300 K, MnF₂, MnO and MnTe, and NiO and Fe₂O₃ with a U, came out at 0.7 to 1.4 times their measured conductivities, but Cr₂O₃ at 3.4 times.", "An element's sites are numbered in the order in which the structure lists them.", "Wavevectors q are in the reciprocal axes of the conventional cell.", "The values leave out spin–orbit coupling.", "The remaining notes are on the crystal's structure and ground state.", "Without a U, the gap in r²SCAN+rVV10 of a compound with moments on an open d shell can be several times too narrow.", "With spin–orbit coupling a gap in r²SCAN+rVV10 is usually too narrow, so it needn't be nearer the real one than the gap without.", "r²SCAN+rVV10 can choose the wrong magnetic order, or give one to a crystal that really has none."], "caution": "Some of these results are doubtful; see the notes after them.", "values": {"conductivity_W_per_m_K": null}, "structure": {"cell": {"a": 4.973, "b": 5.268, "c": 8.708, "alpha": 78.97, "beta": 89.99, "gamma": 72.15}, "sites": [["Au", "1a", 0, 0, 0], ["Ta", "2i", 0.2435, 0.5437, 0.7199], ["F", "2i", 0.1289, 0.2311, 0.2755], ["F", "2i", 0.1563, 0.2929, 0.6229], ["F", "2i", 0.179, 0.3136, 0.9226], ["F", "2i", 0.3284, 0.754, 0.5438], ["F", "2i", 0.3141, 0.7672, 0.8703], ["F", "2i", 0.372, 0.6558, 0.2253]], "relaxed_in": "r²SCAN+rVV10", "starting_structure": "a guess, made by putting other elements into another crystal's structure, and relaxing or resizing it with learned potentials"}, "ground_state": {"method": "r²SCAN+rVV10", "program": "dft", "energy_above_hull_meV_per_atom": 19, "magnetic_order": "ferromagnetic", "kind_of_order_is_decided_in_this_method": false}, "notes_on_the_results": {"notes": ["The conductivity isn't settled, since at 300 K the calculated widths of its phonons are on average 8.5% of their frequencies, and we trust this perturbation theory only up to 8%. Without four-phonon scattering, whose calculated rates are unsure once they are so high, the mean width would be 4.9%. The fitted force constants give no imaginary phonon.", "Much of the heat would pass by tunnelling between modes, which this method overestimates in a crystal of weakly bound layers, chains or molecules. The solution itself came to 0.78 W/(m K), as a mean over directions. That and the figures below may be far off, and count as no values. In our tests, crystals that were too anharmonic mostly came out at 0.4 to 0.9 times their measured conductivities, but CuI at 4 times. The force constants were fitted to the forces in 142 randomly displaced supercells, with Born charges found by perturbation theory with PBEsol+U, on the crystal as relaxed in that, with a U of 2.5 eV on Au.", "By direction, the solution came to 0.74 W/(m K) along a, 0.94 along b and 0.70 along c, and its principal values are 0.56, 0.83 and 0.94. The lowest lies 40° from the normal to a and b. The lowest isn't settled, since much of it is tunnelling between modes, which this method overestimates across weakly bound layers or chains. The middle principal value, 0.83, may be too high, since 45% of it is tunnelling between modes, which this method overestimates across weakly bound chains or molecules.", "The heat capacity is 2.41 MJ/(m³ K). In displacements as large as classical thermal motion's, the cubic forces are 18% of the harmonic ones. The strongest bonds set that figure, which says little of a loosely held atom. Over all the modes, most of which carry little heat, the phonons' widths are on average 8.5% of their frequencies, and would be 4.9% without four-phonon scattering. Four-phonon collisions make 31% of the scattering of those that carry the heat.", "Half of the heat is carried by phonons below 32 cm⁻¹, and nine tenths below 460, in a spectrum that reaches 735 and whose widest gap runs from 554 to 599. Half is carried by free paths of over 3.1 nm, in modes that hold 2.2% of the heat capacity. Half is carried by phonons that are faster than 1.3 km/s, and half by those that live longer than 2.7 ps. These medians follow whichever modes still carry the heat, so more scattering can raise them.", "By frequency, in steps of 100 cm⁻¹ from zero, the shares of the heat are 76, 7, 4, 0, 4, 2 and 5%. By branch, counted from the lowest at each wavevector, the first 6 carry 23, 22, 20, 4, 2 and 2%, and the other 39 together 28%.", "These are the 8 modes with the largest shares of the heat on this mesh of 495 wavevectors, each with its number of equivalent wavevectors, its frequency, speed and lifetime, and their joint share: branch 1 at q = (1/11, 0, 0), ×2, 7 cm⁻¹, 1.7 km/s, 29 ps, 2.3%; branch 3 at q = (0, 1/9, 0), ×2, 18 cm⁻¹, 2.4 km/s, 11 ps, 1.9%; branch 3 at q = (0, 0, 1/5), ×2, 19 cm⁻¹, 2.4 km/s, 8.4 ps, 1.6%; branch 3 at q = (1/11, 0, 0), ×2, 13 cm⁻¹, 2.1 km/s, 14 ps, 1.6%; branch 2 at q = (0, 1/9, 0), ×2, 11 cm⁻¹, 1.6 km/s, 15 ps, 1.3%; branch 2 at q = (1/11, 1/9, 0), ×2, 11 cm⁻¹, 1.8 km/s, 13 ps, 1.2%; branch 3 at q = (1/11, 1/9, 0), ×2, 16 cm⁻¹, 2.1 km/s, 7.7 ps, 1.1%; branch 2 at q = (1/11, 0, 0), ×2, 11 cm⁻¹, 1.8 km/s, 12 ps, 1.1%. The modes nearest Γ also stand for the longer waves that the mesh misses, so their shares, and those of the lowest frequencies, depend on the mesh. The four-phonon rates are sampled at random, so the lifetime and share of a mode that is scattered mostly that way can be far off.", "It would be 37% higher without four-phonon scattering, the same with one isotope of each element, and the same by relaxation times. Tunnelling between modes gives 41% of it, or 0.32 W/(m K), which is left out of the shares of the heat above. Our own correction for the longest sound waves, which phono3py's mesh samples poorly, gives 6% of the conductivity. In grains of 100 nm, whose walls scatter every phonon, it is 0.74 W/(m K), or 95% as much. That includes 0.32 W/(m K) of tunnelling, which was calculated again with the walls' scattering added to the modes' widths. Of the heat in those grains, tunnelling aside, half is carried below 34 cm⁻¹ and nine tenths below 467, and the lowest three branches carry 62%. Tunnelling isn't calculated again for the mean values without four-phonon scattering and with one isotope of each element, but is held at 0.32 W/(m K).", "By the fitted force constants, the lowest optical mode at Γ is 54 cm⁻¹, with 61% of its kinetic energy on Ta and 39% on F (11% on F1); and the lowest mode of the waves that double the cell, at q = (0, 0, 1/2), is 17 cm⁻¹, moving the atoms mostly along b, with 42% of its kinetic energy on Ta, 31% on Au and 27% on F. Under 40 cm⁻¹ the fit can be off by tens of cm⁻¹, and can hide a weak instability. A mode can be low because its atoms are heavy, so these shares needn't show which atom is held most loosely.", "At 300 K its phonons are strongly damped. Heat then also shifts their frequencies, which is left out, and can change the value by a third or more.", "A separate calculation of its harmonic spectrum, by frozen waves, found no imaginary mode at its own wavevectors.", "The remaining notes are on the crystal's structure and ground state.", "The magnetic order is undecided, since the lowest states are too close to rank with confidence."]}, "run_times": {"this_property": ["Drawing of randomly displaced supercells: 3 s on 4 vCPUs (Intel Xeon).", "r²SCAN+rVV10 single point, 146 runs (spin-polarised): from 7 s (45 atoms, 2×2×2 k-mesh) to 71 s (75 atoms, 18 k-points) on 16 vCPUs, summing to 65 min.", "PBEsol+U single point, 4 runs (15 atoms, spin-polarised): from 13 s (24 k-points, light settings) to 23 s (48 k-points) on 4 vCPUs (Intel Xeon), summing to 67 s.", "PBEsol+U search for the lowest filling of the orbitals, 2 runs (15 atoms, spin-polarised, light settings): 9 s (12 k-points) and 12 s (18 k-points) on 4 vCPUs (Intel Xeon).", "PBEsol+U relaxation, 3 runs (15 atoms, spin-polarised): from 9 s (40 k-points, 2 steps) to 65 s (168 k-points, 2 steps) on 16 vCPUs (Intel Xeon), summing to 1.9 min.", "PBEsol+U single point with band energies, 2 runs (15 atoms, 168 k-points, spin-polarised): 25 s (bands at 146 k-points) and 32 s (bands at 36 k-points) on 16 vCPUs (Intel Xeon).", "PBEsol+U DFPT permittivity and Born charges with their ground state (15 atoms, 75 k-points, further k-points of its own for the field's response, spin-polarised): 71 s on 16 vCPUs (Intel Xeon).", "phono3py and FourPhonon, phonon Boltzmann transport with three-phonon scattering and randomly sampled four-phonon processes, after a fit of force constants to given forces (15 atoms, 495 three-phonon q-points): 8.5 min on 16 vCPUs (AMD EPYC).", "Together these used 21 vCPU-hours."]}}